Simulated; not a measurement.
{"formula": "AgSnO(PO4)", "space_group": "C2/c", "property": "point defect", "of": {"defect": "N on O's site", "site": ["O", "8f", 0.0905, 0.2173, 0.6317]}, "method": {"name": "HSE06 supercell at one k-point, with the atoms held where r²SCAN left them after a search in PBEsol, and corrected for its size, with a higher spin's energy counted from its closed shell's by a second code", "program": "VASP 6.6.1, with our DFT code for the band gap and the permittivities, our DFT code for the energy of a higher spin against its closed shell, and pydefect 0.10.1 for the correction", "known_error": "Only two deep acceptors' levels were checked, which were 0.06 and 0.13 eV deeper than measured; it binds localised holes less deeply than our study in r²SCAN, by up to 2 eV in the widest gaps. None of those checks against measurement had a state whose energy was counted from its closed shell's by a second code, as one is here."}, "notes": ["The remaining notes are on the crystal's structure and ground state.", "r²SCAN puts Cu's and Ag's filled d levels too high, so such a compound's gap is typically 0.8 to 1.5 eV too narrow, and can close."], "caution": "Some of these results are doubtful; see the notes after them.", "structure": {"cell": {"a": 6.944, "b": 8.795, "c": 7.253, "beta": 116.1}, "sites": [["Ag", "4e", 0, 0.3363, 0.25], ["Sn", "4a", 0, 0, 0], ["P", "4e", 0, 0.6818, 0.25], ["O", "4e", 0, 0.0827, 0.25], ["O", "8f", 0.0905, 0.2173, 0.6317], ["O", "8f", 0.1779, 0.4233, 0.9006]], "relaxed_in": "r²SCAN", "starting_structure": "a calculated one from the Alexandria database"}, "values": {"host_band_gap_eV": 3.19, "stable_charges": null, "transition_levels": [{"charges": "+1/0", "above_valence_band_eV": null, "below_conduction_band_eV": null}, {"charges": "0/-1", "above_valence_band_eV": 1.39, "below_conduction_band_eV": 1.8}]}, "ground_state": {"method": "r²SCAN", "program": "our DFT code", "energy_above_hull_meV_per_atom": 30, "magnetic_order": "none"}, "notes_on_the_results": {"notes": ["Charges from +1 to −1 were calculated, in a supercell of 80 atoms whose images lie 10.3 Å apart. There, at one mean-value k-point, away from Γ, VASP relaxed eleven defect structures with PBEsol, and then, with r²SCAN, the best at each charge that the defect held. A relaxation stops, often at its first step in the second functional, once it is predicted to gain under 4 meV more in the first or 8 meV in the second, and that gain is counted. One that runs out of steps may have up to 50 meV left. The size correction (after Kumagai and Oba) uses a static permittivity of 8.1 to 11.5 by axis. Of three sites it is on the one that is lowest at a charge of −1, by 0.01 and 0.42 eV in PBEsol. Its other charges were started only there, and on another site its levels may differ.", "VASP then ran HSE06 on four of the defect's structures and on the perfect cell, with the atoms held. Those are the states that were stable in r²SCAN or might become so, and the hybrid hasn't tested any other charge. The valence-band top is the perfect cell's highest level, moved by r²SCAN's step from its k-point to the true top, and the gap of 3.2 eV is HSE06's by our DFT code. These values leave out spin–orbit coupling, which narrows the ground state's gap by 0.06 eV.", "The study in r²SCAN has these doubts. At a charge of +1 the second hole comes out 1.09 eV less deep than the first, but from plain r²SCAN, which tends to spread such carriers. So that charge may well lie lower, and its energy and levels aren't settled. That charge may be the lowest in mid-gap, so the energy there isn't settled. By this method a hole also traps itself in the perfect crystal, by 0.87 eV, so no more than the rest of its depth binds it to the defect. The hybrid ran only on its structures, so a level beside a charge of +1 isn't settled here either.", "The level (+1/0) isn't settled, and came out 0.57 eV above the valence-band top and 2.62 eV below the conduction-band bottom. (0/−1) lies 1.39 eV above the valence-band top and 1.80 eV below the conduction-band bottom.", "At a charge of −1, it has 1 P at 1.58 Å and 1 Sn at 2.05 Å, where O had 1 P at 1.55 Å and 1 Sn at 2.11 Å. At a charge of 0, with one unpaired electron and 65% of the atoms' spin on one N and one Ag, it has 1 P at 1.63 Å, 1 Sn at 2.13 Å and 2 Ag at 2.24 to 2.30 Å, where O had 1 P at 1.55 Å and 1 Sn at 2.11 Å. At a charge of +1, with two unpaired electrons and 71% of the atoms' spin on one N and two Ag, it has 1 P at 1.66 Å, 1 Sn at 2.15 Å and 2 Ag at 2.22 Å, where O had 1 P at 1.55 Å and 1 Sn at 2.11 Å.", "Where a closed shell's last filled and first empty orbitals lay close in energy and were at least partly localised, our DFT code relaxed it in r²SCAN both without spin and as a triplet. For the charge of +1, where they lay 0.11 eV apart, the triplet was then relaxed in VASP too, and there it lies 0.21 eV lower than the closed shell, and so takes its place. Our DFT code then ran HSE06 on both spins, each held at its own structure in r²SCAN. The higher spin's energy is VASP's for the closed shell plus our DFT code's difference, and its atoms' spins are our DFT code's, by Hirshfeld's partition. In HSE06 the triplet at +1 is 0.63 eV lower than the closed shell, and takes its place. No state with opposed spins and no net moment was sought.", "At a charge of +1, HSE06 leaves a force of 0.9 eV/Å, net of any in the perfect cell, on an atom, so that state might gain up to some tenths of an eV by relaxing. With self-interaction taken out, the study in r²SCAN traps a hole 1.82 eV from the valence-band top, at a charge of 0. Methods can differ by half an eV or more on such a carrier, even on one structure.", "Each charge's spin was chosen at a k-point that splits degenerate levels, and in PBEsol unless another came close there or a triplet was run as above, so a higher one may be the true one. Only the nearest neighbours are listed, so longer bonds may be left out.", "HSE06 often makes so wide a gap too narrow, by a few tenths of an eV or, in the widest, by over 2 eV, so levels may lie further from one edge or both than is given, and one just inside the true gap may be missed.", "With two or more holes, this defect may have a lower structure than the search found, since the atoms around it can then bond or move in more ways than were tried. So the values that this is likeliest to change aren't given, and the others are for the structures that were found."]}, "run_times": {"this_property": ["Our DFT code, r²SCAN single point (16 atoms, 48 k-points): 16 s on 4 vCPUs (Intel Xeon).", "Our DFT code, HSE06 single point with band energies (16 atoms, 48 k-points, bands at 2 k-points): 29 s on 16 vCPUs (AMD EPYC).", "Our DFT code, r²SCAN single point with band energies (16 atoms, 100 k-points, bands at 4 k-points): 20 s on 4 vCPUs (Intel Xeon).", "Our DFT code, r²SCAN DFPT Γ-point phonons, permittivity and Born charges with their ground state (16 atoms, 84 k-points, further k-points of its own for the field's response): 1.9 min on 16 vCPUs (Intel Xeon).", "pydefect, finite-size charge corrections, 24 runs: 2 to 4 s each on 4 vCPUs, summing to 65 s.", "Our DFT code, r²SCAN relaxation of a supercell's atoms, to compare its spins, 2 runs (80 atoms, 1 k-point): 4.1 min (2 steps) and 11 min (spin-polarised, 5 steps) on 4 vCPUs (Intel Xeon).", "Our DFT code, HSE06 single point of a supercell, to compare its spins, 2 runs (80 atoms, 1 k-point): 3.2 min and 6.8 min (spin-polarised) on 4 vCPUs (Intel Xeon).", "Its runs, timed or not, include those on the perfect crystal, and the semilocal search for the defect's structures."]}}